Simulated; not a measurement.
{"formula": "MgRhSi", "space_group": "Pnma", "property": "electric field gradients and quadrupole couplings", "method": {"name": "r²SCAN", "program": "dft", "known_error": "In our tests on 74 crystals, 83 quadrupole couplings of various elements lay typically 10% from the measured ones, and within 25% four times in five, though small ones can be far off."}, "notes": ["The gradients are for atoms at rest. Vzz is the tensor's principal value of largest size. A coupling is the size of eQVzz/h, for the isotope's tabulated quadrupole moment Q (Stone, IAEA, INDC(NDS)-0833, 2021)."], "caution": "Some of these results are doubtful; see the notes after them.", "structure": {"cell": {"a": 6.574, "b": 4.004, "c": 6.98}, "sites": [["Mg", "4c", 0.0083, 0.25, 0.1738], ["Rh", "4c", 0.1553, 0.25, 0.5521], ["Si", "4c", 0.2951, 0.25, 0.8735]], "relaxed_in": "r²SCAN", "starting_structure": "a calculated one from the Open Quantum Materials Database"}, "values": {"sites": {"Mg": {"Vzz_1e21_V_per_m2": -1.0, "asymmetry": 0.01, "Vzz_axis": "towards a neighbouring Rh", "isotope": "25Mg", "quadrupole_coupling_size_MHz": 4.84, "highest_NQR_line_MHz": 1.45}, "Rh": {"Vzz_1e21_V_per_m2": 2.99, "asymmetry": 0.91}, "Si": {"Vzz_1e21_V_per_m2": 3.35, "asymmetry": 0.27}}}, "ground_state": {"method": "r²SCAN", "program": "dft", "energy_above_hull_meV_per_atom": 0, "magnetic_order": "none"}, "notes_on_the_results": {"notes": ["Among the atoms of Mg, Vzz lies along 2 different directions.", "At Rh and Si, a coarser mesh of k-points may change the gradient by up to a quarter, or by 0.04 × 10²¹ V/m² where it is small.", "Where the asymmetry is near 1, Vzz's sign and axis say little."]}, "run_times": {"this_property": ["r²SCAN single point with electric field gradients, 2 runs (12 atoms): 8 s (504 k-points) and 11 s (1,008 k-points) on 16 vCPUs (AMD EPYC)."]}}